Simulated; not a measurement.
{"formula": "Ti2NiPtCu2Al2", "space_group": "P-4m2", "property": "Bader charges", "method": {"name": "r²SCAN, with Bader's analysis of the density", "program": "our DFT code", "known_error": "In our tests on over 100 crystals, our DFT code's and VASP's mean charges of an element differed by 0.01 e in the median, and by about 0.3 e at most, in perchlorates, where our DFT code's match a calculation with all the electrons."}, "notes": ["Sites are numbered by element in the order of the structure's list, and are given only where an element's atoms differ by 0.05 e or more.", "A Bader charge is not an oxidation state: in a salt it's usually smaller, and in an alloy it also counts how the atoms share the space.", "Our own script averages the atoms' charges, and gives any maximum of the density on a bond between two like atoms of a non-metal or metalloid to those atoms.", "Electrons between the atoms, as in an electride, count as an atom's unless the density has a maximum there.", "The values leave out spin–orbit coupling."], "values": {"mean_charges_e": {"Ti": 1.43, "Ni": -1.7, "Pt": -2.59, "Cu": -0.83, "Al": 1.54}, "charges_of_unlike_sites_e": {"Cu1": -1.01, "Cu2": -0.65}, "mean_basin_volumes_Å3": {"Ti": 9.6, "Ni": 18.3, "Pt": 25.5, "Cu": 15.2, "Al": 7.7}}, "structure": {"cell": {"a": 4.224, "c": 6.095}, "sites": [["Ti", "2g", 0, 0.5, 0.2377], ["Ni", "1a", 0, 0, 0], ["Pt", "1c", 0.5, 0.5, 0.5], ["Cu", "1b", 0.5, 0.5, 0], ["Cu", "1d", 0, 0, 0.5], ["Al", "2g", 0, 0.5, 0.7588]], "relaxed_in": "r²SCAN", "starting_structure": "a calculated one from the Open Quantum Materials Database"}, "ground_state": {"method": "r²SCAN", "program": "our DFT code", "energy_above_hull_meV_per_atom": 6, "magnetic_order": "none"}, "run_times": {"this_property": ["Our DFT code, r²SCAN single point with Bader charges (8 atoms, 810 k-points): 44 s on 4 vCPUs (AMD EPYC)."]}}